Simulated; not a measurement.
{"step": "N2H4* → 2 NH2*", "covered_by": "F*, 12 in the cell, or 10.8 a nm²", "face": "Mo(321)", "about": "Part of a network of reactions for the thermal atomic layer deposition of Mo on itself. The slab was cut from the crystal at rev-vdW-DF2's lattice (a = 3.149 Å), and is 8.2 Å thick, with its lowest 45% of atoms held. It has narrow (110) terraces, between close-packed steps. In rev-vdW-DF2's tests of this slab with Cl, CO and an adatom, a finer k-mesh than the energies' moved an energy of adsorption by up to 0.02 eV (0.9%), a wider cell (where the site was the same) by 0.010 eV (0.5%), and more held layers by 0.007 eV (0.4%), where the percentages are of those energies' mean size.", "method": "Plane-wave PAW DFT in our DFT code. rev-vdW-DF2 made the structures and vibrations, from starts that learned potentials proposed, and r²SCAN+rVV10, optB88-vdW and RPBE are single points on those structures. optB88-vdW is close kin to rev-vdW-DF2, so their agreement shows little. RPBE has no dispersion, so it binds large fragments too weakly, to the slab and to each other. A star marks what is adsorbed. Energies are electronic, with no zero-point energy unless they say so. PET-MAD ran with D3 dispersion. The slab is Mo66, with its lowest 30 atoms held, in a cell of 1.11 nm² by 25 Å, with a dipole correction. Its k-mesh is 2×2 shifted for structures and 3×3 for energies, which are extrapolated from a Gaussian smearing of 0.2 eV. Each energy had a search for lower electronic states. rev-vdW-DF2's also tested for a magnet, and the other methods have spin only where it found one. In a bond or a structure the slab's atoms are marked (s) and the layer's (l), and z is from the slab's highest atom under the layer alone. Atoms count as bonded within 1.22 times the sum of their covalent radii plus 0.1 Å, and hollows of different stacking aren't told apart. Wavenumbers are with the slab held still, so by the reduced mass the stretch of a bond to one of its atoms is too low, by up to about half where that atom is much the lighter. The layer is held still too, so the stretch of a heavy atom's bond to one of its light atoms can be several times too low. The layer's copies are spectators, and whatever the equation names is added to them. Every structure has that same count, which stay whole on the slab but are arranged anew, and its energy is taken against the layer alone, as its own search arranged it, which needn't be the lowest way. What is added can squeeze the spectators into the rest of a small cell, which can cost more than on a wide face at this coverage. Only a metal atom that is added, bare or in a complex, may bond to spectators, and not if one of its ligands is their like. Any other bond to one counts as another species, and so as another step. Whether such a layer would form, or last at a process's temperature, isn't tested here. Each reactant and product is at its lowest found, in a cell of its own with the whole layer.", "the_layer_alone_in_rev-vdW-DF2": {"copies_by_their_bonds": {"F to 2 Mo": 6, "F to 3 Mo": 6}}, "search": "The learned potential PET-MAD began 18 scans and 40 guesses with the bonds half made, tried tops in 112 further arrangements of the spectators, and refined the lowest. DFT tried 3 of its lowest paths, and a lower one may exist. Moves between sites, of the spectators too, are taken to be faster than the step.", "known_errors": ["Against 15 barriers of small molecules on Ru, Rh, Ir and NiAl, derived from measurements (three are those of functionals that match molecular beams, one of them RPBE), the mean absolute error was 0.41 eV (46% of the mean size) in rev-vdW-DF2, 0.50 (55%) in r²SCAN+rVV10, 0.35 (39%) in optB88-vdW and 0.16 (18%) in RPBE. On average rev-vdW-DF2 put the 7 from the gas 0.56 eV (77%) too low, the 5 splittings on the surface 0.29 eV (31%) too low and the 3 recombinations 0.28 eV (22%) too high. In rev-vdW-DF2, 29 differences between them of over 0.2 eV (0.87 on average) were 58% off, and 86% had the right sign. So rev-vdW-DF2 missed our pass mark (0.2 eV and 25%, with differences under 50% off and 85% right in sign). RPBE met it. Trends between faces are barely tested. No measured case had a halogen, a precursor or a large ligand, or was on Mo or a silicide.", "That check is of clean faces. Among spectators only two values were checked, water's binding among O on Ru and CO's barrier to burning among O on Rh (with 0.44 of a layer, against the measured 0.5), and the mean absolute error was 0.18 eV (20% of the mean size) in rev-vdW-DF2, 0.33 (37%) in r²SCAN+rVV10, 0.18 (21%) in optB88-vdW and 0.27 (30%) in RPBE. These are too few for a pass.", "A lower arrangement may exist. A fragment that is no step's reactant has seldom had such a start.", "Of 161 random states and tops on covered faces, a search twice as long from another seed found one lower by over 0.1 eV for 29 (18%), by 1.12 eV at most, and only a higher one for 25. It found one for 1 of the 2 that had none.", "In 14 random cases with no spin in the narrower cells, VASP's r²SCAN+rVV10 gave the saddles' heights over their two ends within 0.008 eV of this program's on average (1.0% of their mean size), and 0.04 eV at worst."], "outcome": "The top is a saddle that was converged on DFT's forces, with a negative curvature along its mode. DFT relaxations from its two sides gave the structures before and after it. Those could stop at 0.05 eV/Å, so either may be a shelf and no true minimum.", "top_above_the_reactants_eV": {"covered": {"rev-vdW-DF2": 0.76, "r²SCAN+rVV10": 0.91, "optB88-vdW": 0.74, "RPBE": 0.75, "range": "0.17 eV, 22% of their mean size (0.17 eV without RPBE)"}, "clean": {"rev-vdW-DF2": 0.15, "r²SCAN+rVV10": 0.21, "optB88-vdW": 0.12, "RPBE": 0.12}}, "top_above_the_free_molecule_eV": {"covered": {"rev-vdW-DF2": -0.63, "r²SCAN+rVV10": -0.6, "optB88-vdW": -0.67, "RPBE": 0.4, "range": "1.07 eV, 186% of their mean size (0.07 eV without RPBE)", "signs": "differ, but only by RPBE's"}, "clean": {"rev-vdW-DF2": -1.72, "r²SCAN+rVV10": -1.85, "optB88-vdW": -1.73, "RPBE": -1.02}}, "top_above_the_products_eV": {"covered": {"rev-vdW-DF2": 2.72, "r²SCAN+rVV10": 3.11, "optB88-vdW": 2.71, "RPBE": 2.53, "range": "0.58 eV, 21% of their mean size (0.40 eV without RPBE)"}, "clean": {"rev-vdW-DF2": 3.62, "r²SCAN+rVV10": 3.94, "optB88-vdW": 3.64, "RPBE": 3.62}}, "reaction_energy_eV": {"covered": {"rev-vdW-DF2": -1.95, "r²SCAN+rVV10": -2.19, "optB88-vdW": -1.97, "RPBE": -1.78, "range": "0.41 eV, 21% of their mean size (0.24 eV without RPBE)", "signs": "agree"}, "clean": {"rev-vdW-DF2": -3.47, "r²SCAN+rVV10": -3.73, "optB88-vdW": -3.52, "RPBE": -3.5}}, "rise_of_the_top_from_the_clean_face_eV": {"rev-vdW-DF2": 1.1, "r²SCAN+rVV10": 1.25, "optB88-vdW": 1.06, "RPBE": 1.42, "range": "0.36 eV, 30% of their mean size (0.19 eV without RPBE)", "signs": "agree"}, "rates": {"about": "By transition-state theory, at kT/h over the highest in free energy of the top and the two sides, with no tunnelling, diffusion or count of equivalent paths. Where two fragments meet, a constant is per site, and is to be multiplied by both coverages. The adsorbate's atoms vibrate harmonically on a rigid slab, with imaginary modes and those under 50 cm⁻¹ raised to that, which understates the entropy of what is loosely bound. They leave out the layer's own vibrations and the entropy of its arrangements.", "°C": [200, 300, 400], "forward": {"rev-vdW-DF2_zero_point_change_to_the_top_eV": -0.13, "rev-vdW-DF2_prefactor_over_the_top_at_300_°C_per_s": "8.6e+12", "log10_rate_constant_per_s": {"rev-vdW-DF2": [6.2, 7.4, 8.3], "r²SCAN+rVV10": [4.5, 6.1, 7.2], "optB88-vdW": [6.4, 7.6, 8.5], "RPBE": [6.2, 7.5, 8.4], "range": [1.9, 1.5, 1.3], "range_without_RPBE": [1.9, 1.5, 1.3]}}, "backward": {"rev-vdW-DF2_zero_point_change_to_the_top_eV": -0.06, "rev-vdW-DF2_prefactor_over_the_top_at_300_°C_per_s": "3.4e+13", "log10_rate_constant_per_s": {"rev-vdW-DF2": [-14.8, -9.8, -6.3], "r²SCAN+rVV10": [-19.0, -13.2, -9.2], "optB88-vdW": [-14.7, -9.7, -6.2], "RPBE": [-12.9, -8.2, -4.9], "range": [6.1, 5.0, 4.3], "range_without_RPBE": [4.3, 3.5, 3.0]}}, "from_the_gas": {"about": "Of an ideal gas that is trapped at every collision, and then either leaves or takes this step, on 15 sites a nm². It assumes a free way to where the path begins, which may be a ready hole in the layer, so the real chance may be orders of magnitude lower.", "collisions_per_site_and_s_at_10_Pa": [14000.0, 13000.0, 12000.0], "log10_chance_per_collision_if_the_way_in_is_free": {"rev-vdW-DF2": [0.0, 0.0, -0.1], "r²SCAN+rVV10": [0.0, 0.0, -0.1], "optB88-vdW": [0.0, 0.0, 0.0], "RPBE": [-8.4, -7.6, -7.0], "range": [8.4, 7.6, 7.0], "range_without_RPBE": [0.0, 0.0, 0.1]}}}, "in_rev-vdW-DF2": {"apart": {"N2H4*": "N to 1 Mo (×2)", "NH2*": "N to 2 Mo"}, "along_the_path": {"before": {"eV_against_the_top_on_the_structures_mesh": -0.72, "parting_N1–N4_Å": 1.47, "bonded": "N to 1 Mo (×2)"}, "top": {"eV_against_the_top_on_the_structures_mesh": 0.0, "parting_N1–N4_Å": 1.93, "bonded": "N to 1 Mo (×2)"}, "after": {"eV_against_the_top_on_the_structures_mesh": -1.81, "parting_N1–N4_Å": 3.27, "bonded": "N to 2 Mo; N to 1 Mo"}}, "at_the_top": {"bonds_to_the_slab_Å": {"N1–Mo(s)": [2.12], "N4–Mo(s)": [2.16]}, "own_bonds_Å": {"N1–H2": 1.03, "N1–H3": 1.03, "N4–H5": 1.03, "N4–H6": 1.03}, "bader_charge_e": -0.15, "bader_charges_e": {"N1": -0.87, "H2": 0.41, "H3": 0.4, "N4": -0.88, "H5": 0.39, "H6": 0.4}, "work_function_eV": {"the_layer_alone": 5.55, "with_it": 5.24}, "wavenumbers_cm-1": "505i 123 176 208 367 421 575 582 758 790 854 892 1469 1495 3285 3294 3412 3413", "to_the_nearest_spectators_Å": ["H3–F(l) 2.28", "H6–F(l) 2.30", "H2–F(l) 2.42"], "structure_Å": "N1 0.00 0.00 1.06; H2 -0.74 -0.68 1.27; H3 0.70 -0.02 1.83; N4 -1.11 1.56 1.32; H5 -1.95 1.23 1.80; H6 -0.51 2.05 2.00; Mo(s) 0.61 0.42 -0.92; Mo(s) -1.34 2.31 -0.69; F(l) 2.76 -0.77 1.21; F(l) 0.82 3.86 1.53; F(l) -3.00 -1.52 1.53"}}, "doubts": ["The barrier to getting through the layer from the gas has no estimate here, and may be what limits this step."], "run_times": ["a search for a fragment's layers with the learned potential PET-MAD (92 atoms): 2,393 s on 16 vCPUs (AMD EPYC).", "anneals by molecular dynamics, and relaxations with a learned potential, and not DFT (78 atoms): 131 s on one shared H100.", "relaxations with a learned potential, and not DFT (78 atoms): 2 s on one shared H100.", "rev-vdW-DF2 relaxation of a slab in our DFT code, 4 runs (78 atoms): 88 to 220 s each on 16 vCPUs (AMD EPYC).", "rev-vdW-DF2 single point on a slab in our DFT code, with a search for lower electronic states, 3 runs (78 to 84 atoms): 23 to 640 s each on 16 vCPUs (AMD EPYC, Intel Xeon).", "a search for a fragment's poses with the learned potential PET-MAD (72 atoms): 180 s on 16 vCPUs (AMD EPYC).", "a search for a step's saddles with the learned potential PET-MAD, 2 runs (72 to 84 atoms): 1,104 to 1,415 s each on 16 vCPUs (AMD EPYC, Intel Xeon).", "a search for a fragment's poses among spectators with the learned potential PET-MAD (84 atoms): 245 s on 16 vCPUs (AMD EPYC).", "rev-vdW-DF2 search for a saddle and its ends in our DFT code, with the learned potential PET-MAD choosing the steps (84 atoms): 1,397 s on 16 vCPUs (Intel Xeon).", "r²SCAN+rVV10 single point on a slab in our DFT code, with a search for lower electronic states, 2 runs (78 to 84 atoms): 151 to 198 s each on 16 vCPUs (AMD EPYC).", "optB88-vdW single point on a slab in our DFT code, with a search for lower electronic states, 2 runs (78 to 84 atoms): 44 to 85 s each on 16 vCPUs (AMD EPYC).", "RPBE single point on a slab in our DFT code, with a search for lower electronic states, 2 runs (78 to 84 atoms): 56 to 67 s each on 16 vCPUs (AMD EPYC, Intel Xeon).", "rev-vdW-DF2 force constants of an adsorbate by finite differences in our DFT code (84 atoms): 750 s on 16 vCPUs (Intel Xeon)."]}